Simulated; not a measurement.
{"formula": "CoF2", "space_group": "P4_2/mnm", "property": "the elastic constants, and the bulk, shear and Young's moduli", "method": {"name": "small strains, starting from the crystal as relaxed in revTPSS", "program": "VASP 6.6.1", "run_in": "revTPSS", "as_run": ["VASP strained the relaxed crystal, in revTPSS."], "by_quantity": ["elastic constant C₁₁, elastic constant C₁₂, elastic constant C₁₃, elastic constant C₃₃, elastic constant C₄₄, elastic constant C₆₆: revTPSS; from a calculation that gave no moduli"], "in_general": "The cell is strained slightly along each independent direction, its atoms are relaxed, and the elastic constants are read from the stresses, in the ground state's own method and magnetic order. The moduli are Hill's means for a dense polycrystal at 0 K. They say how a perfect crystal gives at first, and nothing of when it yields or breaks. Our DFT code, VASP or ABINIT gives the forces and stresses, and our own scripts fit the constants to them. Outside our DFT code they also relax the atoms, and they correct VASP's stress for its cutoff."}, "notes": ["VASP strained the relaxed crystal, in revTPSS."], "caution": "Some of these results are doubtful; see the notes after them.", "structure": {"cell": {"a": 4.699, "c": 3.197}, "sites": [["Co", "2a", 0, 0, 0], ["F", "4f", 0.3049, 0.3049, 0]], "relaxed_in": "revTPSS", "starting_structure": "a measured one from the Crystallography Open Database"}, "values": {"bulk_modulus_in_GPa": null, "shear_modulus_in_GPa": null, "Young's_modulus_in_GPa": null}, "notes_on_the_results": {"notes": ["Elastic constants in GPa (atoms relaxed under strains of about 1%, x along a and y in the plane of a and b): C₁₁ = 95.8, C₁₂ = 115, C₁₃ = 91.7, C₃₃ = 198, C₄₄ = 35.5, C₆₆ = 83.8.", "The crystal is mechanically unstable, and has no moduli: a strain in the proportions ε₁ = 1, ε₂ = −1 lowers its energy."], "on_the_method": {"caveats": ["The crystal is mechanically unstable, and has no moduli: a strain in the proportions ε₁ = 1, ε₂ = −1 lowers its energy."]}}, "run_times": {"this_calculation": ["The learned potential PET-OMat, finite-difference Hessian to precondition DFT's relaxation, 5 runs (6 atoms): 10 to 13 s each on 4 vCPUs (AMD EPYC), summing to 60 s.", "VASP, revTPSS relaxation in a fixed cell for the elastic constants, 5 runs (6 atoms, 250 k-points, spin-polarised): from 82 s (1 step) to 40 min (7 steps) on 16 vCPUs, summing to 67 min.", "Together these used 18 vCPU-hours."]}}